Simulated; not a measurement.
{"formula": "Ti3CSe", "space_group": "Cmcm", "property": "relaxed structure and formation energy", "method": {"name": "r²SCAN", "program": "dft", "known_error": "On compounds other than oxides and halides in our tests, it missed measured formation enthalpies by 0.06 eV per atom and volumes by 1.6% on average. Its competing phases and elements may have used any of our builds. Put on one zero, their energies agreed within 0.13 meV per atom in nine of ten, but about one magnetic run in fifty ended in another state."}, "notes": ["A learned potential took the relaxation's first steps, and DFT finished it. No distortion of lower symmetry was looked for, except any that an order of spins or orbitals brings, so the crystal may be unstable against one.", "The hull is built from a list of measured and predicted phases of these elements, in the same method. Most of those were relaxed by a learned potential and then loosely by DFT, which in a few left the potential's cell as it was.", "In our tests the cohesive energies of 22 transition metals missed by 0.4 eV per atom on average, and a compound carries its elements' errors in proportion.", "The states at the Fermi level are averaged over about 0.1 eV.", "A label such as Ti1 counts that element's sites, in the structure's order.", "The formation energy is relative to ω-Ti (lower in r²SCAN than its usual form), graphite and trigonal Se.", "Our list of phases has no other structure of this formula, so none was compared."], "values": {"formation_energy_eV_per_atom": -1.017, "energy_above_hull_meV_per_atom": 0, "cohesive_energy_eV_per_atom": 5.86, "band_gap_eV": 0.0, "states_at_fermi_level_per_eV_per_atom": 0.43, "unenhanced_sommerfeld_coefficient_mJ_per_K2_per_mol_of_atoms": 1.01, "density_g_per_cm3": 5.64, "volume_Å3_per_atom": 13.8, "magnetic_order": "none", "dimensions_of_bonding": 3, "is_polar": false, "nearest_neighbours_Å": {"Ti–C": 2.09, "Ti–Se": 2.56}, "neighbours": {"Ti1": "2 C at 2.09 Å (148° apart), 2 Se at 2.56 Å and 10 Ti (4 at 2.96, 4 at 3.04 and 2 at 3.24 Å) [1 more Se at 3.32 Å]", "Ti2": "2 C at 2.15 Å (98° apart), 3 Se (2 at 2.65 and 1 at 2.74 Å) and 10 Ti at 2.83 to 3.24 Å", "C": "6 Ti (2 at 2.09 and 4 at 2.15 Å)", "Se": "8 Ti (2 at 2.56, 4 at 2.65 and 2 at 2.74 Å)"}, "lowest_mixture_of_other_formulas": [{"formula": "Ti2Se", "space_group": "Pnnm", "share_of_atoms": 0.4, "formation_energy_eV_per_atom": -0.927, "structure_is_from": "the Materials Project"}, {"formula": "Ti3C2", "space_group": "Fddd", "share_of_atoms": 0.333, "formation_energy_eV_per_atom": -0.903, "structure_is_from": "Alexandria"}, {"formula": "Ti2CSe", "space_group": "P6_3/mmc", "share_of_atoms": 0.267, "formation_energy_eV_per_atom": -1.22, "structure_is_by_analogy": true}], "energy_above_that_mixture_meV_per_atom": -20}, "structure": {"cell": {"a": 3.244, "b": 10.604, "c": 8.025}, "sites": [["Ti", "4c", 0, 0.0546, 0.25], ["Ti", "8f", 0, 0.3732, 0.0552], ["C", "4a", 0, 0, 0], ["Se", "4c", 0, 0.7418, 0.25]], "relaxed_in": "r²SCAN", "before_relaxation": {"source": "a calculated one from the Alexandria database", "space_group": "Cmcm", "cell": {"a": 3.257, "b": 10.606, "c": 8.073}, "sites": [["Ti", "4c", 0, 0.0544, 0.25], ["Ti", "8f", 0, 0.3733, 0.0542], ["C", "4a", 0, 0, 0], ["Se", "4c", 0, 0.7431, 0.25]]}}, "notes_on_the_results": {"notes": ["Through its 2 C and 2 Se, Ti1 shares edges with 6 Ti, and corners with 12 Ti (Ti–C/Se–Ti 79 to 180°). Through its 2 C and 3 Se, Ti2 shares edges with 9 Ti, and corners with 13 Ti (Ti–C/Se–Ti 89 to 180°).", "The relaxed crystal is itself among the listed phases, one from Alexandria.", "No lower state came from starting with parallel spins."]}, "run_times": {"relaxation_and_ground_state": ["The learned potential PET-MAD, first guess at the structure, which DFT may not use (10 atoms): 13 s on 4 vCPUs (Intel Xeon).", "r²SCAN single point, 5 runs (10 atoms): from 10 s (288 k-points, light settings) to 23 s (288 k-points, spin-polarised, light settings) on 4 vCPUs (AMD EPYC), summing to 86 s.", "r²SCAN relaxation, 2 runs (10 atoms): 14 s (288 k-points, 6 steps) and 14 s (600 k-points, 4 steps) on 16 vCPUs (AMD EPYC).", "r²SCAN single point with band energies (10 atoms, 320 k-points, bands at 286 k-points): 12 s on 16 vCPUs (AMD EPYC).", "Together these used 17 vCPU-minutes."]}}